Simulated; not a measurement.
{"formula": "LaO", "space_group": "I-43m", "property": "relaxed structure and formation energy", "method": {"name": "r²SCAN+rVV10", "program": "dft"}, "notes": ["A learned potential took the relaxation's first steps, and DFT finished it. No distortion of lower symmetry was looked for, except any that an order of spins or orbitals brings, so the crystal may be unstable against one.", "The states at the Fermi level are averaged over about 0.1 eV.", "The formation energy is relative to double hcp La and O₂ molecules.", "Without a U, r²SCAN+rVV10 can turn an insulating oxide or halide with moments into a metal.", "r²SCAN+rVV10 can give a metal moments that are too large, or that the real one lacks, and can choose the wrong order."], "structure": {"cell": {"a": 7.449}, "sites": [["La", "8c", 0.1767, 0.1767, 0.1767], ["O", "8c", 0.3578, 0.3578, 0.3578]], "relaxed_in": "r²SCAN+rVV10", "before_relaxation": {"source": "a calculated one from the Alexandria database", "space_group": "I-43m", "cell": {"a": 7.481}, "sites": [["La", "8c", 0.1764, 0.1764, 0.1764], ["O", "8c", 0.3572, 0.3572, 0.3572]]}}, "values": {"formation_energy_eV_per_atom": -3.019, "energy_above_hull_meV_per_atom": 111, "cohesive_energy_eV_per_atom": 6.56, "band_gap_eV": 0.0, "states_at_fermi_level_per_eV_per_atom": 0.39, "unenhanced_sommerfeld_coefficient_mJ_per_K2_per_mol_of_atoms": 0.93, "density_g_per_cm3": 4.98, "volume_Å3_per_atom": 25.83, "magnetic_order": "antiferromagnetic", "kind_of_order_is_decided_in_this_method": false, "net_moment_μB_per_formula_unit": 0.0, "dimensions_of_bonding": 3, "is_polar": false, "nearest_neighbours_Å": {"La–O": 2.34}, "neighbours": {"La": "4 O (1 at 2.34 and 3 at 2.40 Å) [LaO₄, with angles of 77 and 134°]", "O": "4 La (1 at 2.34 and 3 at 2.40 Å)"}, "shortest_distances_of_other_pairs_Å": {"La–La": 3.72}, "lowest_mixture_of_other_formulas": [{"formula": "La2O3", "space_group": "P-3m1", "share_of_atoms": 0.833, "formation_energy_eV_per_atom": -3.738, "structure_is_from": "the Materials Project"}, {"formula": "La", "share_of_atoms": 0.167}], "energy_above_that_mixture_meV_per_atom": 96}, "measured": ["Measured on LaO (NaCl type, Fm-3m): band gap 0 eV (metallic, no gap)."], "notes_on_the_results": {"notes": ["The hull is built from a list of measured and predicted phases of these elements, in the same method. Most of those were relaxed by a learned potential and then loosely by DFT, which in a few left the potential's cell as it was. Unlike the crystal, the competing phases and elements weren't searched for opposed orders of spins that no one atom holds, which could lower some of them.", "Through its 4 O, La shares edges with 3 La, and corners with 6 La (La–O–La 117°).", "The crystal lies 111 meV per atom above another structure of this formula, one from the Materials Project in space group Fm-3m. That structure has a formation energy of −3.130 eV per atom and 16.9 Å³ per atom, and is listed with 2 atoms in its primitive cell. On its own mesh of k-points, that structure's gap is zero in r²SCAN+rVV10.", "The magnetic order is undecided, since the lowest states are too close to rank with confidence. Each spin is spread over several atoms or lies between them. The spin density's absolute value adds up to 0.33 μB per formula unit, and the moments within atomic spheres, without their signs, to 0.04. The state that counts as parallel spins has a net moment of 0.51 μB per formula unit."], "on_the_method": {"known_error": "On compounds with a large volume per atom in our tests, it missed measured formation enthalpies by 0.06 eV per atom and volumes by 1.7% on average. Its competing phases and elements may have used any of our builds. Put on one zero, their energies agreed within 0.13 meV per atom in nine of ten, but about one magnetic run in fifty ended in another state."}}, "run_times": {"relaxation_and_ground_state": ["The learned potential PET-MAD, first guess at the structure, which DFT may not use (8 atoms): 10 s on 4 vCPUs (AMD EPYC).", "r²SCAN+rVV10 single point, 13 runs: from 7 s (8 atoms, 5×5×5 k-mesh, light settings) to 40 s (8 atoms, 8×8×8 k-mesh, spin-polarised) on 4 vCPUs (AMD EPYC), summing to 4.2 min.", "r²SCAN+rVV10 single point (16 atoms, 64 k-points, spin-polarised, light settings): 18 s on 16 vCPUs (AMD EPYC).", "r²SCAN+rVV10 relaxation (8 atoms, 6×6×6 k-mesh, spin-polarised, 6 steps): 11 s on 16 vCPUs (AMD EPYC).", "r²SCAN+rVV10 single point, 18 runs (spin-polarised): from 10 s (8 atoms, 5×5×5 k-mesh, light settings) to 29 min (16 atoms, 256 k-points) on 4 vCPUs (Intel Xeon), summing to 44 min.", "r²SCAN+rVV10 relaxation (16 atoms, 5×5×5 k-mesh, spin-polarised, 2 steps): 1.7 min on 4 vCPUs (Intel Xeon).", "r²SCAN+rVV10 single point with band energies (16 atoms, 256 k-points, bands at 36 k-points, spin-polarised): 4.8 min on 4 vCPUs (Intel Xeon).", "Together these used 3.8 vCPU-hours."]}}